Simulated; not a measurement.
{"formula": "SiAs", "space_group": "C2/m", "property": "spin–orbit splittings at the band edges", "method": {"name": "r²SCAN with spin–orbit coupling", "program": "dft", "known_error": "In our tests on 11 semiconductors with no atom heavier than tellurium, r²SCAN's split-off energies were typically 5% under the measured ones (in Carrier and Wei, arXiv:cond-mat/0403409), while its gaps are usually too narrow, and its spin splittings have had only one test against measurement (Sakano et al., arXiv:1205.3005)."}, "notes": ["The bands, and so the gap, were made self-consistent with spin–orbit coupling, with no atom moved.", "The crystal has an inversion, which with time reversal keeps every level twofold, so no band's spins are split.", "Coordinates of k are in the reciprocal axes of the conventional cell.", "The remaining notes are on the crystal's structure and ground state.", "The gap in r²SCAN+rVV10 is typically 20 to 30% too narrow, by our tests."], "values": {"r²SCAN_gap_without_the_coupling_eV": 1.21, "r²SCAN_gap_with_the_coupling_eV": 1.2, "valence_top_at": "near k = (1, 0.06, 0)", "conduction_bottom_at": "near k = (0.07, 0.34, −0.51)", "valence_spin_splitting_meV": 0, "valence_spin_splitting_coefficient_α_eV_Å": 0, "conduction_spin_splitting_meV": 0, "conduction_spin_splitting_coefficient_α_eV_Å": 0}, "measured": ["Measured: band gap 1.45 eV (powder, diffuse reflectance)."], "structure": {"cell": {"a": 16.239, "b": 3.67, "c": 9.635, "beta": 107.09}, "sites": [["Si", "4i", 0.0665, 0, 0.0901], ["Si", "4i", 0.2629, 0, 0.7063], ["Si", "4i", 0.368, 0, 0.5854], ["As", "4i", 0.0384, 0, 0.3218], ["As", "4i", 0.3342, 0, 0.3284], ["As", "4i", 0.3496, 0, 0.9523]], "relaxed_in": "r²SCAN+rVV10", "starting_structure": "a calculated one from the Open Quantum Materials Database"}, "ground_state": {"method": "r²SCAN+rVV10", "program": "dft", "energy_above_hull_meV_per_atom": 0, "magnetic_order": "none"}, "notes_on_the_results": {"notes": ["Without the coupling, neither edge is a threefold level that lies clear of the other bands, so no split-off energy is given."]}, "run_times": {"this_property": ["r²SCAN single point, 2 runs (12 atoms): 4 s (36 k-points) and 14 s (144 k-points) on 4 vCPUs (AMD EPYC).", "r²SCAN single point with band energies (12 atoms, 36 k-points, bands at 90 k-points): 8 s on 16 vCPUs (AMD EPYC).", "r²SCAN single point with band energies, 3 runs (12 atoms, 36 k-points): from 7 s (bands at 15 k-points) to 12 s (bands at 38 k-points) on 4 vCPUs (AMD EPYC), summing to 27 s.", "r²SCAN+SOC single point with band energies (12 atoms, 36 k-points, with a search for the band edges): 4.5 min on 16 vCPUs (AMD EPYC).", "Together these used 77 vCPU-minutes."]}}